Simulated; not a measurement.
{"formula": "AgNiCoF6", "space_group": "C2/c", "property": "refractive index and optical absorption", "method": {"name": "r²SCAN+U by independent particles, moved to HSE06's gap, without excitons, local fields, phonons or spin–orbit coupling", "program": "dft", "known_error": "We have no test on magnets, and in our tests on 54 other crystals with direct gaps over 1.2 eV, it missed the refractive index measured below the gap by 3% on average."}, "notes": ["HSE06 can hold up moments and open a false gap in a compound that is really a metal, as many with one d electron or a mixed valence are.", "The onsets share the error of HSE06's gap. In our tests on 44 magnetic insulators of 3d metals, HSE06 missed the measured gap, mostly an edge of absorption, by 0.7 eV on average, and was usually too wide.", "The remaining notes are on the crystal's structure and ground state.", "The crystal's structure is within 0.1 Å of space group P-31c.", "In our tests on five chlorides and bromides, the gap in r²SCAN with a U was up to 1.5 eV too narrow. We have tested no fluoride, whose gap may be several eV too narrow.", "r²SCAN+U can choose the wrong magnetic order, or give one to a crystal that really has none.", "With a U, an order of the d orbitals can distort a crystal far more than it really does."], "caution": "Some of these results are doubtful; see the notes after them.", "structure": {"cell": {"a": 5.242, "b": 9.094, "c": 10.004, "beta": 90.52}, "sites": [["Ag", "4a", 0, 0, 0], ["Ni", "4e", 0, 0.3301, 0.25], ["Co", "4e", 0, 0.6653, 0.25], ["F", "8f", 0.1343, 0.4963, 0.8537], ["F", "8f", 0.1761, 0.1882, 0.8547], ["F", "8f", 0.1912, 0.1803, 0.3569]], "relaxed_in": "r²SCAN+U (U = 2.4 eV on Ni and 2.3 eV on Co)", "starting_structure": "a calculated one from the Alexandria database"}, "values": {"refractive_index_at_long_wavelengths": 1.92, "electronic_permittivity": 3.67, "refractive_index_at_589_nm": 1.47, "refractive_index_at_589_nm_by_polarisation": {"at 43° from c": 0.82, "at 42° from a": 1.51, "along b": 2.27}, "birefringence_at_long_wavelengths": 0.24, "birefringence_at_589_nm": 1.451, "abbe_number": null, "onset_of_direct_absorption_at_1_per_μm_eV": 1.75, "onset_above_band_gap_eV": 0.0, "onset_of_direct_absorption_at_10_per_μm_eV": 1.79, "direct_absorption_at_589_nm_per_μm": 26, "efficiency_of_an_ideal_solar_cell_0.5_μm_thick_by_direct_absorption_percent": 27.0}, "ground_state": {"method": "r²SCAN+U", "program": "dft", "energy_above_hull_meV_per_atom": 35, "magnetic_order": "antiferromagnetic"}, "notes_on_the_results": {"notes": ["Every transition is moved up by 1.29 eV, which makes the least direct gap 1.75 eV, as in HSE06. That is also its band gap.", "The transition across r²SCAN+U's least direct gap is weak: its Kane energy 2|p|²/m is 0.08 eV, as a mean over polarisations. No transition at that point up to 3.0 eV higher has a mean Kane energy of 1 eV. But absorption is strong just above that gap, so the transition across the least direct gap doesn't describe the edge.", "The polarisations' onsets lie close together: their spread, from where one reaches 1 per μm to where all do, is 0.07 eV.", "Up to 9 eV, the mean ε₂, smoothed, has 5 peaks, of which the lowest in energy and the most prominent are 6.4 at 1.9 eV, 1.1 at 3.7 eV, 0.92 at 4.4 eV and 0.91 at 5.5 eV.", "Light of 589 nm lies above the direct gap, so the index there is the real part of a complex one, which we haven't tested and which can change fast with the wavelength. The mean index doesn't rise from 656 nm to 486, where it is 2.32 and 1.12, so it has no Abbe number.", "Sunlight (AM1.5G) offers 21.0 mA/cm² above the band gap of 1.75 eV, of which a film 500 nm thick on a mirror, with no reflection at its front, absorbs 20.2. With only the radiative loss of a perfect absorber with that gap, a film's efficiency would be 27.0%. That is as uncertain as the absorption near the edge.", "The shift exceeds the gap that it corrects, so the strength of the absorption near the edge is uncertain. Where that absorption is strong, the index is uncertain too, even at long wavelengths. In a magnet one shift for all transitions is crude, and those within an ion's own shell, which colour many such crystals, are missing.", "The remaining notes are on the crystal's structure and ground state.", "The crystal's relaxation began in space group P-31c with 18 atoms in the primitive cell, and didn't keep that symmetry."]}, "run_times": {"this_property": ["HSE06 single point with band energies (36 atoms, 16 k-points, bands at 7 k-points, spin-polarised): 1.7 min on 32 vCPUs (AMD EPYC).", "r²SCAN+U single point with independent-particle optics, 2 runs (36 atoms, 96 k-points, spin-polarised): 2.7 min (1 k-point for the optics, 81 empty bands) and 65 min (144 empty bands) on 16 vCPUs (AMD EPYC).", "Together these used 19 vCPU-hours."]}}